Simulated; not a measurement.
{"formula": "YPt2Sn", "space_group": "P6_3/mmc", "property": "Raman spectrum", "method": {"name": "harmonic modes at Γ, from force constants by perturbation theory in r²SCAN", "program": "The DFT code, with our own scripts for the modes and their symmetries", "known_error": "In our tests on 8 metals, half of 23 measured Raman lines were met within 2.1%, but three were 13 to 15% off."}, "notes": ["The lines' areas aren't calculated.", "The k-points can move a metal's low modes far: in our tests a denser mesh raised one by half in one metal, and made a large imaginary one real in another.", "The values leave out spin–orbit coupling."], "caution": "Some of these results are doubtful; see the notes after them.", "structure": {"cell": {"a": 4.526, "c": 9.097}, "sites": [["Y", "2c", "1/3", "2/3", 0.25], ["Pt", "4f", "1/3", "2/3", 0.5882], ["Sn", "2a", 0, 0, 0]], "relaxed_in": "r²SCAN", "starting_structure": "a calculated one from the Materials Project"}, "values": {"lines_allowed_by_symmetry": 4, "strongest_line_cm-1": null, "strongest_line_percent_of_area": null, "strongest_line_efficiency_1e-9_per_cm_per_sr": null, "total_efficiency_1e-9_per_cm_per_sr": null, "lines": [{"frequency_cm-1": 90, "symmetry": "E2g", "kinetic_energy_and_motion": "Pt 83%, Y 17%"}, {"frequency_cm-1": 98, "symmetry": "E1g", "kinetic_energy_and_motion": "Pt 100%"}, {"frequency_cm-1": 111, "symmetry": "A1g", "kinetic_energy_and_motion": "Pt 100%"}, {"frequency_cm-1": 141, "symmetry": "E2g", "kinetic_energy_and_motion": "Y 83%, Pt 17%"}], "optical_modes_by_where_symmetry_allows_them": {"Raman": "A1g + E1g + 2E2g", "infrared": "2A2u + 2E1u", "neither Raman nor infrared": "2B1g + 2B2u + 2E2u"}}, "ground_state": {"method": "r²SCAN", "program": "dft", "energy_above_hull_meV_per_atom": 0, "magnetic_order": "none"}, "notes_on_the_results": {"notes": ["In r²SCAN the crystal has no gap, so any laser would be in resonance.", "A separate calculation of its harmonic spectrum, by frozen waves, found no imaginary mode at its own wavevectors.", "The remaining notes are on the crystal's structure and ground state.", "Learned potentials relaxed some other structures of this formula and put them higher, and DFT didn't calculate them, so one may still be lower."]}, "run_times": {"this_property": ["r²SCAN DFPT Γ-point phonons with their ground state (8 atoms, 726 k-points): 4.9 min on 16 vCPUs (AMD EPYC)."]}}